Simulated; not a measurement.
{"formula": "TlTaO3", "space_group": "P-31c", "property": "band gap", "method": {"name": "HSE06, without phonons or spin–orbit coupling, but for the values that name the coupling", "program": "dft", "known_error": "In our tests on 25 oxides of early transition metals to which it gave 2 to 4 eV, HSE06 missed the measured gap, mostly an edge of absorption, by 0.4 eV on average, and was usually too wide."}, "notes": ["HSE06's band edges were sought on its k-mesh, at points where the ground state's bands lie at or near their edges, and where its own levels pointed to a narrower gap. So a place that symmetry doesn't fix is usually taken from those bands, and is only rough.", "The change that spin–orbit coupling makes to the gap is from HSE06 made self-consistent with it.", "Coordinates of k are in the reciprocal axes of the conventional cell."], "values": {"band_gap_eV": 2.88, "gap_type": "indirect", "valence_top_at": "Γ", "conduction_bottom_at": "near k = (0.34, 0.32, 0.21)", "least_direct_gap_eV": 4.06, "least_direct_gap_at": "Γ", "band_gap_with_spin_orbit_eV": 2.74, "least_direct_gap_with_spin_orbit_eV": 3.57}, "structure": {"cell": {"a": 5.353, "c": 13.563}, "sites": [["Tl", "4f", "1/3", "2/3", 0.5596], ["Ta", "2a", 0, 0, 0.25], ["Ta", "2c", "1/3", "2/3", 0.25], ["O", "12i", 0.0596, 0.3334, 0.168]], "relaxed_in": "r²SCAN+rVV10", "starting_structure": "a calculated one from the Open Quantum Materials Database"}, "ground_state": {"method": "r²SCAN+rVV10", "program": "dft", "energy_above_hull_meV_per_atom": 39, "band_gap_eV": 2.35, "band_gap_with_spin_orbit_eV": 2.2, "magnetic_order": "none"}, "notes_on_the_results": {"notes": ["The remaining notes are on the crystal's structure and ground state.", "The crystal lies 39 meV per atom above another structure of this formula, one from the Materials Project in space group C2/c."]}, "run_times": {"this_property": ["HSE06 single point with band energies, 2 runs (20 atoms): 13 s (12 k-points, bands at 2 k-points) and 41 s (48 k-points, bands at 4 k-points) on 16 vCPUs.", "HSE06+SOC single point with band energies (20 atoms, 12 k-points, bands at 2 k-points): 2.6 min on 32 vCPUs (Intel Xeon).", "Together these used 99 vCPU-minutes."]}}